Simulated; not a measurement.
{"formula": "Sr4GaGe3", "space_group": "Pmm2", "property": "relaxed structure and formation energy", "method": {"name": "r²SCAN", "program": "dft", "known_error": "On alloys and other crystals with few anions or none in our tests, it missed measured formation enthalpies by 0.05 eV per atom and volumes by 1.5% on average. Its competing phases and elements may have used any of our builds. Put on one zero, their energies agreed within 0.13 meV per atom in nine of ten, but about one magnetic run in fifty ended in another state."}, "notes": ["A learned potential took the relaxation's first steps, and DFT finished it. No distortion of lower symmetry was looked for, except any that an order of spins or orbitals brings, so the crystal may be unstable against one.", "The hull is built from a list of measured and predicted phases of these elements, in the same method. Most of those were relaxed by a learned potential and then loosely by DFT, which in a few left the potential's cell as it was.", "The states at the Fermi level are averaged over about 0.1 eV.", "A label such as Sr1 counts that element's sites, in the structure's order.", "The formation energy is relative to fcc Sr (ferromagnetic in r²SCAN, unlike the real metal; the moments lower that metal by about 8 meV per Sr atom), α-Ga and diamond Ge.", "Our list of phases has no other structure of this formula, so none was compared."], "values": {"formation_energy_eV_per_atom": -0.688, "energy_above_hull_meV_per_atom": 9, "cohesive_energy_eV_per_atom": 3.4, "band_gap_eV": 0.0, "states_at_fermi_level_per_eV_per_atom": 0.25, "unenhanced_sommerfeld_coefficient_mJ_per_K2_per_mol_of_atoms": 0.6, "density_g_per_cm3": 4.51, "volume_Å3_per_atom": 29.34, "magnetic_order": "none", "dimensions_of_bonding": 3, "is_polar": true, "nearest_neighbours_Å": {"Ga–Ge": 2.63, "Ge–Ge": 2.64, "Sr–Ge": 3.29, "Sr–Ga": 3.31}, "neighbours": {"Sr1": "6 Ge (4 at 3.29 and 2 at 3.36 Å), 1 Ga at 3.46 Å and 8 Sr (2 at 3.78, 4 at 4.14 and 2 at 4.24 Å)", "Sr2": "5 Ge (4 at 3.30 and 1 at 3.36 Å), 2 Ga at 3.37 Å and 6 Sr (2 at 3.84 and 4 at 4.11 Å)", "Sr3": "7 Ge (4 at 3.29, 2 at 3.36 and 1 at 3.39 Å) and 6 Sr (2 at 3.78 and 4 at 4.11 Å)", "Sr4": "4 Ga at 3.31 Å, 3 Ge at 3.39 Å and 8 Sr (2 at 3.84, 4 at 4.14 and 2 at 4.24 Å)", "Ga": "2 Ge at 2.63 Å (107° apart) and 7 Sr (4 at 3.31, 2 at 3.37 and 1 at 3.46 Å)", "Ge1 and Ge3": "2 Ge at 2.64 Å (107° apart) and 7 Sr at 3.29 to 3.39 Å", "Ge2": "2 Ga at 2.63 Å (107° apart) and 7 Sr (4 at 3.30 and 3 at 3.39 Å)"}, "lowest_mixture_of_other_formulas": [{"formula": "Sr3Ga2Ge2", "space_group": "Immm", "share_of_atoms": 0.438, "formation_energy_eV_per_atom": -0.697, "structure_is_by_analogy": true}, {"formula": "SrGe", "space_group": "Cmcm", "share_of_atoms": 0.375, "formation_energy_eV_per_atom": -0.721, "structure_is_from": "the Materials Project"}, {"formula": "Sr2Ge", "space_group": "Pnma", "share_of_atoms": 0.188, "formation_energy_eV_per_atom": -0.649, "structure_is_from": "the Materials Project"}], "energy_above_that_mixture_meV_per_atom": 9}, "structure": {"cell": {"a": 4.242, "b": 4.796, "c": 11.537}, "sites": [["Sr", "1a", 0, 0, 0], ["Sr", "1b", 0, 0.5, 0.4952], ["Sr", "1c", 0.5, 0, 0.2712], ["Sr", "1d", 0.5, 0.5, 0.7727], ["Ga", "1a", 0, 0, 0.7001], ["Ge", "1b", 0, 0.5, 0.2037], ["Ge", "1c", 0.5, 0, 0.5648], ["Ge", "1d", 0.5, 0.5, 0.0668]], "relaxed_in": "r²SCAN", "before_relaxation": {"source": "a calculated one from the Alexandria database", "space_group": "Pmm2", "cell": {"a": 4.288, "b": 4.796, "c": 11.623}, "sites": [["Sr", "1a", 0, 0, 0], ["Sr", "1b", 0, 0.5, 0.4943], ["Sr", "1c", 0.5, 0, 0.2716], ["Sr", "1d", 0.5, 0.5, 0.7732], ["Ga", "1a", 0, 0, 0.7013], ["Ge", "1b", 0, 0.5, 0.2035], ["Ge", "1c", 0.5, 0, 0.5639], ["Ge", "1d", 0.5, 0.5, 0.0667]]}}, "notes_on_the_results": {"notes": ["The relaxed crystal is itself among the listed phases, one built by analogy with a form of Sr₄GaSi₃.", "No moments survive from a start with parallel spins."]}, "run_times": {"relaxation_and_ground_state": ["The learned potential PET-MAD, first guess at the structure, which DFT may not use (8 atoms): 18 s on 4 vCPUs (AMD EPYC).", "r²SCAN single point, 4 runs (8 atoms): from 12 s (168 k-points, light settings) to 28 s (378 k-points) on 4 vCPUs (AMD EPYC), summing to 81 s.", "r²SCAN relaxation (8 atoms, 168 k-points, 5 steps): 14 s on 16 vCPUs (AMD EPYC).", "r²SCAN single point with band energies (8 atoms, 192 k-points, bands at 186 k-points): 15 s on 16 vCPUs (AMD EPYC).", "Together these used 14 vCPU-minutes."]}}